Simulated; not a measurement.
{"formula": "Sc3NiIr2Al3", "space_group": "P-62m", "property": "orbital make-up of the electronic states", "method": {"name": "r²SCAN, with Löwdin's projections of the states", "program": "our DFT code", "known_error": "In our tests on 61 crystals, our DFT code and VASP agreed within 0.05 eV on a centre and 1 point on a share nine times in ten, but another choice of orbitals often changes a share by 10 to 60% of itself, and typically moves a centre by 0.1 eV, or by 0.3 for an early metal's d and 0.7 for a metal's p."}, "notes": ["Our DFT code projects the states on free atoms' orbitals, made orthogonal by Löwdin's method, and our own script averages over energy, so counts and shares are approximate.", "A shell's centre is the mean energy of the middle 80% of its filled states, over all its element's atoms, and its marks are the means around their 10% and 90% points. Its count includes its share of the bonds, so a formally empty shell has one too.", "Energies are from the Fermi level, and states are counted down to −12 eV, or −17 for Sc 3d and Al 3p. A shell may have gaps between its marks, so its centre is a mean and needn't be a level. Weight in a distant band can pull a mark far out, and the centre too.", "Densities of states are of both spins, and are converged to about 5%, except beside narrow peaks and in dips. Those at the Fermi level are averaged over about 0.1 eV, so beside a steep edge they take in its tail.", "The rest of the states lies in shells that aren't named, such as most elements' outer s, or in no orbital, as between the atoms. Most metals' empty p shells aren't projected on, so their neighbours' counts and shares take in part of that weight.", "The d shell of Sc is wide enough to take in part of the neighbours' states, so its weight in the filled states and at the Fermi level can be too high.", "These states are calculated without spin–orbit coupling, which would split Ir 5d."], "structure": {"cell": {"a": 6.773, "c": 3.735}, "sites": [["Sc", "3f", 0.4078, 0, 0], ["Ni", "1a", 0, 0, 0], ["Ir", "2d", "1/3", "2/3", 0.5], ["Al", "3g", 0.7588, 0, 0.5]], "relaxed_in": "r²SCAN", "starting_structure": "a calculated one from the Open Quantum Materials Database"}, "values": {"filled_shells": {"Sc 3d": {"electrons_per_atom": 1.8, "centre_eV": -2.52, "lower_mark_eV": -5.0, "upper_mark_eV": -0.3}, "Ni 3d": {"electrons_per_atom": 8.9, "centre_eV": -2.29, "lower_mark_eV": -3.4, "upper_mark_eV": -1.5}, "Ir 5d": {"electrons_per_atom": 8.2, "centre_eV": -2.96, "lower_mark_eV": -4.2, "upper_mark_eV": -1.5}, "Al 3p": {"electrons_per_atom": 2.4, "centre_eV": -3.32, "lower_mark_eV": -6.5, "upper_mark_eV": -0.5}}, "states_at_the_fermi_level_per_eV_per_atom": 0.58, "mean_states_per_eV_per_atom_in_ranges_from_the_fermi_level": {"−1.5 to 0 eV": 0.47, "−0.3 to 0 eV": 0.55, "0 to 0.3 eV": 0.61, "0 to 1.5 eV": 0.54}, "shares_at_the_fermi_level_percent": {"Sc 3d": 39, "Al 3p": 25, "Ir 5d": 14, "Ni 3d": 7, "the rest": 15}, "states_at_the_fermi_level_per_eV_per_atom_of_its_element": {"Sc 3d": 0.69, "Ni 3d": 0.36, "Ir 5d": 0.37, "Al 3p": 0.44}}, "ground_state": {"method": "r²SCAN", "program": "our DFT code", "energy_above_hull_meV_per_atom": 64, "magnetic_order": "none"}, "notes_on_the_results": {"notes": ["Within 1.5 eV of the Fermi level the density of states, per eV and atom and averaged over about 0.1 eV, is highest (0.75) at the lower end of that range. Within 1.5 eV of the Fermi level it is lowest (0.21) at +1.45 eV."]}, "run_times": {"this_property": ["Our DFT code, r²SCAN single point with density of states (9 atoms, 360 k-points, 2,178-point k-mesh for the density of states): 78 s on 4 vCPUs (Intel Xeon)."]}}